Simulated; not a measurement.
{"fragment": "COOH", "formula": "CHO2", "covered_by": "acac*, 2 in the cell, or 1.3 a nm²", "abbreviations": {"acac": "acetylacetonate, C5H7O2"}, "face": "Rh(111)", "about": "Part of a network of reactions for the thermal atomic layer deposition of Rh on itself. The slab was cut from the crystal at rev-vdW-DF2's lattice (a = 3.811 Å), and is 6.6 Å thick, with its lowest 50% of atoms held. In rev-vdW-DF2's tests of this slab with Cl, CO and an adatom, a finer k-mesh than the energies' moved an energy of adsorption by up to 0.01 eV (0.6%), a wider cell (where the site was the same) by 0.04 eV (2.1%), and more held layers by 0.06 eV (3.0%), where the percentages are of those energies' mean size. The clean slab has no moment in rev-vdW-DF2, but r²SCAN+rVV10 has a magnetic state that is 3 meV an atom lower, which isn't used.", "method": "Plane-wave PAW DFT in our DFT code. rev-vdW-DF2 made the structures and vibrations, from starts that learned potentials proposed, and r²SCAN+rVV10, optB88-vdW and RPBE are single points on those structures. optB88-vdW is close kin to rev-vdW-DF2, so their agreement shows little. RPBE has no dispersion, so it binds large fragments too weakly, to the slab and to each other. A star marks what is adsorbed. Energies are electronic, with no zero-point energy unless they say so. PET-MAD ran with D3 dispersion. The slab is Rh100, with its lowest 50 atoms held, in a cell of 1.57 nm² by 25 Å, with a dipole correction. Its k-mesh is 2×2 shifted for structures and 3×3 for energies, which are extrapolated from a Gaussian smearing of 0.2 eV. Each energy had a search for lower electronic states. rev-vdW-DF2's also tested for a magnet, and the other methods have spin only where it found one. In a bond or a structure the slab's atoms are marked (s) and the layer's (l), and z is from the slab's highest atom under the layer alone. Atoms count as bonded within 1.22 times the sum of their covalent radii plus 0.1 Å, and hollows of different stacking aren't told apart. Wavenumbers are with the slab held still, so by the reduced mass the stretch of a bond to one of its atoms is too low, by up to about half where that atom is much the lighter. The layer is held still too, so the stretch of a heavy atom's bond to one of its light atoms can be several times too low. The layer's copies are spectators, and whatever the equation names is added to them. Every structure has that same count, which stay whole on the slab but are arranged anew, and its energy is taken against the layer alone, as its own search arranged it, which needn't be the lowest way. What is added can squeeze the spectators into the rest of a small cell, which can cost more than on a wide face at this coverage. Only a metal atom that is added, bare or in a complex, may bond to spectators, and not if one of its ligands is their like. Any other bond to one counts as another species, and so as another step. Whether such a layer would form, or last at a process's temperature, isn't tested here.", "the_layer_alone_in_rev-vdW-DF2": {"copies_by_their_bonds": {"C to 1 Rh (×3); O to 1 Rh; O to 2 Rh": 2}}, "known_errors": ["Against 9 binding energies of H, O and small molecules on Ru, Rh and Ir, derived from measurements, the mean absolute error was 0.33 eV (29% of the mean size) in rev-vdW-DF2, 0.49 (43%) in r²SCAN+rVV10, 0.33 (29%) in optB88-vdW and 0.29 (25%) in RPBE. In rev-vdW-DF2, all of them were too strong. RPBE's error is mostly that of NH₃ and two alkanes, which it binds too weakly or not at all. In rev-vdW-DF2, 7 differences between them of over 0.2 eV (0.61 on average) were 25% off, and 100% had the right sign. So rev-vdW-DF2 missed our pass mark (0.2 eV and 25%, with differences under 50% off and 85% right in sign). Trends between faces are barely tested. No measured case had a halogen, a precursor or a large ligand, or was on Mo or a compound.", "That check is of clean faces. Among spectators only two values were checked, water's binding among O on Ru and CO's barrier to burning among O on Rh (with 0.44 of a layer, against the measured 0.5), and the mean absolute error was 0.18 eV (20% of the mean size) in rev-vdW-DF2, 0.33 (37%) in r²SCAN+rVV10, 0.18 (21%) in optB88-vdW and 0.27 (30%) in RPBE. These are too few for a pass.", "A lower arrangement may exist. A fragment that is no step's reactant has seldom had such a start.", "Of 161 random states and tops on covered faces, a search twice as long from another seed found one lower by over 0.1 eV for 29 (18%), by 1.12 eV at most, and only a higher one for 25. It found one for 1 of the 2 that had none.", "In 14 random cases with no spin in the narrower cells, VASP's r²SCAN+rVV10 gave the saddles' heights over their two ends within 0.008 eV of this program's on average (1.0% of their mean size), and 0.04 eV at worst."], "search": "The learned potential PET-MAD relaxed 73 starts, and then 32 changes to the lowest. Some were set aside, as it bonded to a spectator (4 starts); a spectator broke up (3 starts); it broke up (1 start). Another learned potential relaxed the lowest again. DFT relaxed 4 of the proposed structures.", "reaction": "2 H2O(g) + CH4(g) → COOH* + 3.5 H2(g)", "its_energy_eV": {"covered": {"rev-vdW-DF2": 0.93, "r²SCAN+rVV10": 0.99, "optB88-vdW": 0.84, "RPBE": 1.9, "range": "1.06 eV, 91% of their mean size (0.15 eV without RPBE)", "signs": "agree"}, "clean": {"rev-vdW-DF2": 1.16, "r²SCAN+rVV10": 1.21, "optB88-vdW": 1.09, "RPBE": 2.01}}, "rise_from_the_clean_face_eV": {"rev-vdW-DF2": -0.23, "r²SCAN+rVV10": -0.22, "optB88-vdW": -0.25, "RPBE": -0.11, "range": "0.14 eV, 69% of their mean size (0.03 eV without RPBE)", "signs": "agree"}, "in_rev-vdW-DF2": {"bonded": "O to 1 Rh; C to 1 Rh", "bonded_on_the_clean_face": "O to 1 Rh; C to 1 Rh", "bonds_to_the_slab_Å": {"O1–Rh(s)": [2.17], "C2–Rh(s)": [1.98]}, "own_bonds_Å": {"O1–C2": 1.26, "C2–O3": 1.32, "O3–H4": 1.0}, "bader_charge_e": -0.24, "bader_charges_e": {"O1": -1.06, "C2": 1.32, "O3": -1.11, "H4": 0.62}, "work_function_eV": {"the_layer_alone": 4.63, "with_it": 4.74}, "wavenumbers_cm-1": "73 143 173 301 343 490 709 785 1164 1303 1461 3130", "to_the_nearest_spectators_Å": ["H4–O(l) 1.74", "C2–H(l) 3.66"], "structure_Å": "O1 0.00 0.00 1.93; C2 -0.51 -1.14 1.73; O3 -0.69 -1.92 2.78; H4 -0.98 -2.83 2.46; Rh(s) 0.33 0.66 -0.11; Rh(s) -1.00 -1.64 -0.12; O(l) -1.20 -4.31 1.58; H(l) -3.40 0.96 2.51"}, "notes": ["Some of the clean face's values are from a cell of another width."], "run_times": ["a search for a fragment's layers with the learned potential PET-MAD (226 atoms): 5,466 s on 16 vCPUs (AMD EPYC).", "anneals by molecular dynamics, and relaxations with a learned potential, and not DFT (128 atoms): 128 s on one shared H100.", "relaxations with a learned potential, and not DFT, 2 runs (128 to 132 atoms): 2 s each on one shared H100.", "rev-vdW-DF2 relaxation of a slab in our DFT code, 8 runs (128 to 132 atoms): 183 to 785 s each on 16 vCPUs (AMD EPYC, Intel Xeon).", "rev-vdW-DF2 single point on a slab in our DFT code, with a search for lower electronic states, 4 runs (128 to 132 atoms): 55 to 999 s each on 16 vCPUs (AMD EPYC).", "a search for a fragment's poses with the learned potential PET-MAD (104 atoms): 664 s on 16 vCPUs (AMD EPYC).", "a search for a fragment's poses among spectators with the learned potential PET-MAD (132 atoms): 420 s on 16 vCPUs (AMD EPYC).", "r²SCAN+rVV10 single point on a slab in our DFT code, with a search for lower electronic states, 2 runs (128 to 132 atoms): 434 to 1,446 s each on 16 vCPUs (AMD EPYC, Intel Xeon).", "optB88-vdW single point on a slab in our DFT code, with a search for lower electronic states, 2 runs (128 to 132 atoms): 114 to 150 s each on 16 vCPUs (AMD EPYC).", "RPBE single point on a slab in our DFT code, with a search for lower electronic states, 2 runs (128 to 132 atoms): 91 to 96 s each on 16 vCPUs (AMD EPYC).", "rev-vdW-DF2 force constants of an adsorbate by finite differences in our DFT code (132 atoms): 1,691 s on 16 vCPUs (Intel Xeon)."]}